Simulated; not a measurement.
{"material": "amorphous SiO₂/largely crystalline HfO₂ with an oxide layer of 75% Zr and 25% Ti", "family": "dipole layers between amorphous silica and largely crystalline hafnia", "design": {"dopant": "Zr", "codopant": "Ti", "share": 25}, "added_cations_1e14_per_cm2": {"Ti": 1.81, "Zr": 5.44}, "method": "Learned potentials made this structure. NEP89 quenched the two films, and PET-MAD relaxed them, and then, with every mass set to 25 u, melted the middle of the stack at 5000 K, held it at 3200 K for 4.5 ps, cooled it to 1400 K in 9 ps and then to 100 K, and relaxed it. r²SCAN at 500 eV (PAW, Γ point, dipole correction) then relaxed it for up to 12 steps, towards 0.12 eV/Å. Atoms tagged 0 stayed where the potentials put them, and those tagged 2 moved as one body. The undoped stacks' and crystalline oxides' values were calculated beforehand in the DFT code, with the same PAW files. A threshold shift is the vacuum step of a blank, which is the same stack with a layer of HfO₂, less this stack's.", "check_against_measurements": "This method missed its check: for six elements, differences between mean shifts were 0.32 V off, where 0.25 was allowed and predicting no change gives 0.44. That supports a large change's direction, and not its size. The other quantities are unchecked. Measured with Ti alone, in other stacks: about +0.25 V for 1 nm of its oxide (Maeng et al., Applied Physics Letters 96, 082905, 2010). No measured shift was compared for Zr.", "limits": "There is no silicon channel, gate metal or fixed charge, and the layer was put at the interface by hand. The potentials have no explicit long-range electrostatics. PET-MAD's energies favour large dipoles more than r²SCAN's do, so it probably exaggerates differences between layers. The slab's free faces can set its gap. The melt's height is fixed by an assumed volume for each oxide, which the added thickness mostly repeats.", "note": "This is one small glass. Its step scatters from glass to glass by 0.6 to 1.2 V, depending on the layer, so only the mean of many is a prediction. A state's shares are as the DFT code divides it among the atoms, and another division would give other shares.", "zero_of_the_shifts": "The blank only adds HfO₂ to HfO₂, which should shift nothing, yet its vacuum step lies 0.26 ± 0.05 V from that of the stack with no layer, for an unknown cause. So the zero of these shifts is unsure by about that much, and those from the blank were mostly more negative than the measured ones. This layer's mean shift is negative from the blank and positive from the stack with no layer, so the calculation doesn't show which way it moves a threshold.", "threshold_shift_of_all_cells_V": {"mean": -0.047, "standard_error": 0.061, "cells": 127, "mean_from_the_stack_with_no_layer": 0.218}, "r2SCAN": {"vacuum_step_hafnia_less_silica_eV": -1.649, "slab_gap_eV": 3.365, "highest_filled_state_shares": {"O": 0.96, "Si": 0.0, "Hf": 0.04, "Zr": 0.0, "Ti": 0.0}, "lowest_empty_state_shares": {"O": 0.21, "Si": 0.0, "Hf": 0.02, "Zr": 0.01, "Ti": 0.75}, "threshold_shift_V": 0.009, "largest_force_left_eV_per_angstrom": 0.082, "dopants": {"Ti": {"effective_coordination_number": 4.58, "oxygen_bond_angstrom": 1.907, "share_of_its_oxygens_on_Si": 0.1, "share_of_its_oxygens_on_Hf": 0.8}, "Zr": {"effective_coordination_number": 5.35, "oxygen_bond_angstrom": 2.07, "share_of_its_oxygens_on_Si": 0.33, "share_of_its_oxygens_on_Hf": 0.67}}, "Si_O_Si_bridges": 43, "oxygens_on_one_Si": 11, "O_O_bonds": 0}, "HSE06_on_that_structure": {"vacuum_step_hafnia_less_silica_eV": -1.784, "slab_gap_eV": 4.71}, "structure_from_the_learned_potentials": {"cell_angstrom": [10.5, 10.5, 29.0], "elements": "O O Si O Si O Si O O O O Si O Si O O Si O O O O O O Si O O O O Si O O O Si Si Si O O Si O O Si O Si O O Si Si O O Si O Si Si O Si Si O O O O O O O O O O O Si O O Si Si O O Hf Hf O O O Hf Hf O O O O Hf Hf O Hf O Hf Hf O O O O O O O Hf Hf O O O O O O O O O Hf Hf O O O Hf Hf O O Hf O Hf O O O O Hf O Hf Hf O Hf Hf O O O O O Hf O Hf O O O O O O Zr O O Zr O O O Zr O O O O O Zr O O Zr O Zr Ti Ti", "tags": "000011001110110101010000001100001000010110110011101011110100011001001010111221221112122122212111212211112111122112121222212221112221122212121221111111111111111111111111", "positions_angstrom": [[2.664, 7.051, 7.483], [5.564, 3.476, 7.954], [6.219, 0.589, 6.984], [2.446, 10.055, 8.894], [5.696, 3.61, 11.259], [6.432, 0.197, 10.63], [6.163, 3.412, 6.453], [1.375, 8.033, 5.45], [5.963, 8.277, 11.697], [7.076, 6.769, 10.074], [10.298, 6.834, 12.16], [8.824, 4.387, 7.272], [5.19, 6.4, 15.284], [7.764, 0.022, 14.732], [7.292, 1.156, 8.096], [1.307, 5.394, 10.619], [5.41, 6.345, 5.96], [4.351, 6.937, 9.901], [6.736, 7.254, 5.651], [0.193, 10.078, 10.095], [0.376, 8.959, 7.701], [8.032, 5.595, 7.952], [9.531, 3.603, 8.512], [0.558, 3.048, 8.534], [3.46, 4.846, 8.532], [6.916, 9.828, 6.25], [5.397, 3.275, 12.826], [5.88, 5.275, 11.5], [0.179, 8.973, 6.103], [4.008, 6.889, 5.266], [3.392, 2.081, 8.554], [5.607, 4.732, 5.636], [1.144, 3.942, 11.353], [7.649, 8.38, 6.442], [3.836, 6.4, 8.41], [9.908, 4.815, 6.131], [5.872, 1.86, 5.987], [9.595, 10.472, 11.16], [5.21, 6.528, 7.559], [1.402, 7.867, 10.017], [4.198, 7.393, 14.349], [7.77, 8.082, 8.052], [5.681, 6.87, 10.853], [9.659, 6.757, 9.592], [9.162, 8.438, 5.804], [3.307, 0.58, 7.932], [8.189, 6.827, 8.959], [8.485, 9.271, 11.341], [10.312, 4.026, 12.285], [0.934, 4.253, 6.026], [2.365, 3.562, 12.363], [4.21, 3.451, 8.818], [7.32, 1.338, 9.804], [6.834, 2.798, 10.435], [1.106, 9.2, 9.134], [6.941, 9.589, 11.749], [0.987, 2.714, 5.404], [4.372, 3.422, 10.409], [1.383, 4.032, 7.555], [1.86, 5.415, 5.392], [4.829, 0.07, 7.68], [1.052, 2.926, 10.068], [7.065, 10.217, 13.281], [2.594, 0.757, 6.477], [7.766, 3.491, 6.472], [8.814, 1.202, 10.414], [0.278, 0.039, 5.596], [2.464, 6.873, 5.863], [4.47, 6.593, 12.973], [0.528, 1.597, 7.786], [0.402, 6.74, 10.652], [1.073, 1.298, 6.256], [2.082, 1.386, 18.774], [8.986, 9.452, 15.101], [5.93, 5.158, 19.567], [2.363, 8.669, 23.313], [0.892, 8.672, 21.92], [5.948, 8.915, 18.598], [8.863, 8.68, 21.713], [2.365, 1.667, 23.313], [9.214, 5.159, 19.464], [10.472, 10.375, 19.936], [7.686, 5.488, 13.657], [1.217, 10.421, 23.734], [10.224, 6.553, 15.2], [2.364, 5.165, 23.311], [10.28, 3.419, 22.198], [10.268, 3.407, 20.102], [7.617, 5.171, 23.297], [3.662, 6.918, 23.683], [5.027, 6.92, 22.208], [3.987, 1.746, 19.394], [3.661, 10.418, 23.688], [6.559, 0.266, 15.842], [1.669, 9.814, 15.442], [5.844, 1.55, 18.354], [8.864, 1.67, 21.715], [8.763, 1.353, 14.832], [0.896, 5.168, 21.914], [5.025, 10.42, 22.21], [3.78, 5.485, 16.524], [2.084, 8.476, 19.052], [7.535, 6.447, 19.659], [2.267, 4.295, 15.521], [3.609, 8.674, 21.727], [4.642, 8.874, 14.716], [4.126, 7.535, 17.416], [7.577, 3.893, 19.522], [7.157, 7.874, 16.293], [6.139, 8.671, 21.914], [5.028, 3.419, 22.207], [5.51, 2.219, 16.39], [9.803, 3.927, 15.144], [6.141, 1.668, 21.921], [1.6, 1.803, 14.596], [10.282, 6.92, 22.196], [4.035, 8.592, 19.426], [8.914, 6.923, 23.665], [6.471, 10.418, 23.732], [7.616, 8.671, 23.299], [8.867, 5.172, 21.712], [0.473, 5.072, 16.465], [1.217, 3.42, 23.734], [8.912, 10.422, 23.676], [3.613, 1.666, 21.727], [3.757, 2.488, 17.427], [7.46, 8.568, 19.869], [5.111, 4.912, 17.842], [7.619, 1.669, 23.303], [10.279, 10.422, 22.2], [3.661, 3.415, 23.683], [2.445, 1.046, 16.553], [7.351, 1.775, 19.667], [6.141, 5.171, 21.913], [6.472, 3.423, 23.728], [1.219, 6.917, 23.729], [4.938, 6.922, 20.125], [8.912, 3.421, 23.668], [0.114, 1.767, 18.889], [3.613, 5.166, 21.727], [5.793, 5.134, 13.724], [0.895, 1.671, 21.918], [6.473, 6.922, 23.727], [4.821, 3.944, 15.216], [8.684, 1.574, 18.252], [4.039, 1.455, 15.162], [0.339, 1.285, 16.766], [2.266, 8.281, 16.743], [10.275, 0.264, 12.606], [10.217, 3.617, 17.674], [5.568, 8.939, 16.568], [7.353, 3.106, 16.328], [9.448, 6.018, 17.613], [5.002, 3.351, 20.133], [3.114, 3.039, 14.125], [1.971, 6.106, 17.354], [10.274, 6.958, 20.062], [3.557, 9.978, 17.312], [7.356, 10.465, 20.334], [8.839, 8.669, 18.506], [9.085, 7.781, 16.558], [4.475, 10.445, 20.109], [0.36, 8.552, 17.34], [0.177, 0.374, 14.547], [2.779, 7.069, 15.075], [9.633, 5.457, 13.492], [9.065, 2.667, 16.316], [0.216, 8.632, 19.253]]}, "structure_after_r2SCAN": {"cell_angstrom": [10.5, 10.5, 29.0], "elements": "O O Si O Si O Si O O O O Si O Si O O Si O O O O O O Si O O O O Si O O O Si Si Si O O Si O O Si O Si O O Si Si O O Si O Si Si O Si Si O O O O O O O O O O O Si O O Si Si O O Hf Hf O O O Hf Hf O O O O Hf Hf O Hf O Hf Hf O O O O O O O Hf Hf O O O O O O O O O Hf Hf O O O Hf Hf O O Hf O Hf O O O O Hf O Hf Hf O Hf Hf O O O O O Hf O Hf O O O O O O Zr O O Zr O O O Zr O O O O O Zr O O Zr O Zr Ti Ti", "tags": "000011001110110101010000001100001000010110110011101011110100011001001010111221221112122122212111212211112111122112121222212221112221122212121221111111111111111111111111", "positions_angstrom": [[2.664, 7.051, 7.483], [5.564, 3.476, 7.954], [6.219, 0.589, 6.984], [2.446, 10.055, 8.894], [5.814, 3.617, 11.157], [6.373, 0.437, 10.539], [6.163, 3.412, 6.453], [1.375, 8.033, 5.45], [5.833, 8.512, 11.507], [6.918, 6.828, 10.086], [10.331, 6.93, 12.089], [8.824, 4.387, 7.272], [4.982, 6.473, 14.92], [7.554, 0.197, 14.546], [7.292, 1.156, 8.096], [1.199, 5.419, 10.438], [5.41, 6.345, 5.96], [4.234, 6.997, 9.875], [6.736, 7.254, 5.651], [0.159, 10.086, 10.048], [0.376, 8.959, 7.701], [8.032, 5.595, 7.952], [9.531, 3.603, 8.512], [0.558, 3.048, 8.534], [3.46, 4.846, 8.532], [6.916, 9.828, 6.25], [5.723, 3.238, 12.729], [5.805, 5.273, 11.398], [0.179, 8.973, 6.103], [4.008, 6.889, 5.266], [3.392, 2.081, 8.554], [5.607, 4.732, 5.636], [1.073, 4.016, 11.237], [7.649, 8.38, 6.442], [3.836, 6.4, 8.41], [9.908, 4.815, 6.131], [5.872, 1.86, 5.987], [9.526, 10.523, 11.043], [5.21, 6.528, 7.559], [1.381, 7.889, 9.977], [4.076, 7.514, 13.977], [7.77, 8.082, 8.052], [5.497, 6.981, 10.919], [9.539, 6.821, 9.615], [9.162, 8.438, 5.804], [3.307, 0.58, 7.932], [8.06, 6.823, 8.99], [8.366, 9.383, 11.226], [10.237, 4.083, 12.151], [0.934, 4.253, 6.026], [2.351, 3.754, 12.207], [4.21, 3.451, 8.818], [7.355, 1.474, 9.719], [6.986, 2.987, 10.248], [1.1, 9.222, 9.111], [6.824, 9.768, 11.591], [0.987, 2.714, 5.404], [4.45, 3.321, 10.398], [1.383, 4.032, 7.555], [1.86, 5.415, 5.392], [4.829, 0.07, 7.68], [1.051, 2.898, 10.056], [6.89, 10.397, 13.112], [2.594, 0.757, 6.477], [7.766, 3.491, 6.472], [8.837, 1.294, 10.322], [0.278, 0.039, 5.596], [2.464, 6.873, 5.863], [4.523, 6.777, 12.57], [0.528, 1.597, 7.786], [0.346, 6.79, 10.559], [1.073, 1.298, 6.256], [1.824, 1.455, 18.501], [8.754, 9.613, 14.922], [5.597, 5.263, 19.227], [2.003, 8.766, 22.97], [0.533, 8.769, 21.576], [5.653, 9.007, 18.278], [8.504, 8.777, 21.369], [2.005, 1.764, 22.969], [8.867, 5.242, 19.146], [10.156, 10.465, 19.602], [7.579, 5.706, 13.544], [0.858, 10.517, 23.39], [10.069, 6.68, 14.971], [2.005, 5.262, 22.967], [9.921, 3.515, 21.854], [9.898, 3.471, 19.781], [7.258, 5.268, 22.954], [3.302, 7.015, 23.339], [4.667, 7.017, 21.864], [3.717, 1.856, 19.116], [3.301, 10.515, 23.344], [6.356, 0.445, 15.648], [1.479, 9.903, 15.192], [5.587, 1.704, 18.11], [8.504, 1.767, 21.372], [8.552, 1.515, 14.616], [0.536, 5.265, 21.571], [4.665, 10.516, 21.866], [3.564, 5.62, 16.18], [1.785, 8.549, 18.718], [7.211, 6.547, 19.326], [2.015, 4.429, 15.271], [3.25, 8.77, 21.384], [4.485, 8.993, 14.386], [3.885, 7.622, 17.043], [7.234, 3.986, 19.211], [6.869, 8.024, 15.973], [5.78, 8.768, 21.57], [4.668, 3.516, 21.863], [5.269, 2.407, 16.168], [9.606, 4.05, 14.904], [5.782, 1.765, 21.577], [1.383, 1.909, 14.439], [9.923, 7.017, 21.852], [3.727, 8.702, 19.074], [8.555, 7.02, 23.322], [6.112, 10.514, 23.388], [7.257, 8.768, 22.955], [8.508, 5.268, 21.369], [0.247, 5.182, 16.232], [0.857, 3.517, 23.39], [8.553, 10.519, 23.332], [3.254, 1.763, 21.383], [3.473, 2.614, 17.171], [7.162, 8.66, 19.524], [4.908, 4.954, 17.451], [7.259, 1.765, 22.959], [9.919, 10.519, 21.856], [3.302, 3.512, 23.339], [2.235, 1.114, 16.344], [7.15, 1.854, 19.363], [5.782, 5.268, 21.569], [6.113, 3.52, 23.385], [0.86, 7.014, 23.385], [4.595, 7.009, 19.77], [8.552, 3.518, 23.325], [-0.135, 1.839, 18.587], [3.254, 5.262, 21.383], [5.747, 5.161, 13.5], [0.536, 1.768, 21.574], [6.114, 7.018, 23.383], [4.563, 4.034, 14.93], [8.428, 1.677, 17.906], [3.849, 1.512, 14.986], [0.112, 1.342, 16.535], [2.009, 8.325, 16.392], [10.173, 0.34, 12.487], [10.004, 3.703, 17.401], [5.317, 9.139, 16.254], [7.11, 3.308, 16.033], [9.14, 6.089, 17.305], [4.596, 3.529, 19.806], [2.875, 3.112, 13.976], [1.752, 6.252, 17.028], [9.952, 7.048, 19.722], [3.318, 10.028, 17.082], [7.045, 10.549, 20.021], [8.546, 8.768, 18.166], [8.796, 7.864, 16.25], [4.185, 10.534, 19.789], [0.09, 8.604, 17.018], [-0.04, 0.474, 14.403], [2.623, 7.18, 14.648], [9.517, 5.555, 13.292], [8.804, 2.818, 16.062], [-0.07, 8.709, 18.918]]}, "run_times": ["melt and quench of 2 cells with the learned potential PET-MAD, 64 runs (168 atoms): 2,771 to 4,837 s each on 4 vCPUs (AMD EPYC, Intel Xeon).", "r²SCAN relaxation, 128 runs (168 atoms): 106 to 725 s each on 16 vCPUs (AMD EPYC, Intel Xeon).", "HSE06 single point, 4 runs (168 atoms): 511 to 561 s each on 16 vCPUs (AMD EPYC)."]}